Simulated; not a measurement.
{"material": "amorphous SiO₂/largely crystalline HfO₂ with an oxide layer of Ba", "family": "dipole layers between amorphous silica and largely crystalline hafnia", "design": {"dopant": "Ba", "codopant": null, "share": 50}, "added_cations_1e14_per_cm2": {"Ba": 7.26}, "method": "Learned potentials made this structure. NEP89 quenched the two films, and PET-MAD relaxed them, and then, with every mass set to 25 u, melted the middle of the stack at 5000 K, held it at 3200 K for 4.5 ps, cooled it to 1400 K in 9 ps and then to 100 K, and relaxed it. r²SCAN at 500 eV (PAW, Γ point, dipole correction) then relaxed it for up to 12 steps, towards 0.12 eV/Å. Atoms tagged 0 stayed where the potentials put them, and those tagged 2 moved as one body. The undoped stacks' and crystalline oxides' values were calculated beforehand in the DFT code, with the same PAW files. A threshold shift is the vacuum step of a blank, which is the same stack with a layer of HfO₂, less this stack's.", "check_against_measurements": "This method missed its check: for six elements, differences between mean shifts were 0.32 V off, where 0.25 was allowed and predicting no change gives 0.44. That supports a large change's direction, and not its size. The other quantities are unchecked. No measured shift was compared for Ba.", "limits": "There is no silicon channel, gate metal or fixed charge, and the layer was put at the interface by hand. The potentials have no explicit long-range electrostatics. PET-MAD's energies favour large dipoles more than r²SCAN's do, so it probably exaggerates differences between layers. The slab's free faces can set its gap. The melt's height is fixed by an assumed volume for each oxide, which the added thickness mostly repeats.", "note": "This is one small glass. Its step scatters from glass to glass by 0.6 to 1.2 V, depending on the layer, so only the mean of many is a prediction. A state's shares are as the DFT code divides it among the atoms, and another division would give other shares.", "zero_of_the_shifts": "The blank only adds HfO₂ to HfO₂, which should shift nothing, yet its vacuum step lies 0.26 ± 0.05 V from that of the stack with no layer, for an unknown cause. So the zero of these shifts is unsure by about that much, and those from the blank were mostly more negative than the measured ones.", "threshold_shift_of_all_cells_V": {"mean": -1.329, "standard_error": 0.079, "cells": 126, "mean_from_the_stack_with_no_layer": -1.066}, "r2SCAN": {"vacuum_step_hafnia_less_silica_eV": -0.87, "slab_gap_eV": 4.075, "highest_filled_state_shares": {"Si": 0.0, "O": 0.93, "Hf": 0.04, "Ba": 0.03}, "lowest_empty_state_shares": {"Si": 0.0, "O": 0.46, "Hf": 0.52, "Ba": 0.02}, "threshold_shift_V": -0.67, "largest_force_left_eV_per_angstrom": 0.102, "dopants": {"Ba": {"effective_coordination_number": 5.54, "oxygen_bond_angstrom": 2.693, "share_of_its_oxygens_on_Si": 0.29, "share_of_its_oxygens_on_Hf": 0.74}}, "Si_O_Si_bridges": 46, "oxygens_on_one_Si": 5, "O_O_bonds": 0}, "structure_from_the_learned_potentials": {"cell_angstrom": [10.5, 10.5, 30.0], "elements": "Si O Si O O O O Si Si Si O Si Si O O O O O Si O O O Si Si O O Si O O Si Si O Si O O O O O Si O O Si O O O O O Si Si O O O O Si Si O O O O O O Si Si O O O O Si O Si O O O Hf Hf O Hf Hf O Hf Hf O O O O O O O O O Hf Hf Hf O O O O O O O Hf Hf Hf Hf O O O O Hf O O O Hf O O Hf O O O O O Hf O O O O O Hf O O O O Hf O Hf Hf Hf Hf O O O O O Hf O O Ba Ba Ba Ba Ba O Ba O O O O Ba Ba O", "tags": "1111100100001101100111010101011000010011100001010010110000011100101110112221112112112111112221111212111212121111121222121121221211121111121112211111111111111111", "positions_angstrom": [[6.361, 6.997, 9.614], [6.399, 8.743, 12.652], [1.815, 4.46, 10.602], [3.004, 9.211, 12.011], [7.335, 0.327, 9.942], [4.228, 0.771, 6.022], [3.615, 0.023, 8.377], [10.32, 6.692, 10.15], [8.544, 1.323, 6.138], [1.654, 8.799, 6.643], [7.317, 7.693, 6.12], [6.32, 3.353, 6.174], [7.773, 5.816, 11.789], [7.108, 3.07, 10.184], [10.498, 6.438, 8.564], [6.396, 6.066, 10.986], [8.879, 6.188, 10.678], [3.289, 8.769, 6.473], [4.272, 9.977, 6.992], [6.756, 8.455, 10.114], [8.548, 9.538, 11.802], [8.009, 6.711, 13.123], [1.027, 1.058, 5.854], [5.817, 3.018, 9.197], [3.034, 5.487, 8.039], [4.712, 2.065, 9.939], [7.544, 6.204, 6.762], [0.057, 8.195, 10.74], [8.376, 9.32, 8.003], [4.775, 1.496, 11.467], [7.201, 2.859, 11.816], [3.107, 3.1, 7.148], [0.102, 6.146, 6.984], [7.594, 2.522, 5.59], [7.888, 10.376, 5.722], [5.593, 2.675, 12.306], [9.104, 5.886, 6.455], [1.35, 9.315, 8.184], [2.26, 0.069, 11.621], [9.896, 0.088, 9.797], [0.842, 5.734, 10.943], [2.081, 4.222, 7.684], [1.308, 1.248, 7.459], [0.946, 4.78, 6.676], [2.177, 1.953, 5.076], [1.803, 3.421, 11.763], [8.712, 1.345, 7.783], [6.954, 9.71, 11.177], [7.343, 9.203, 6.723], [6.665, 4.953, 6.182], [7.805, 4.305, 12.355], [1.139, 9.95, 5.595], [5.57, 0.098, 11.598], [4.074, 5.583, 9.243], [8.544, 0.18, 8.907], [5.803, 9.532, 7.114], [6.145, 2.661, 7.653], [0.892, 7.412, 6.334], [7.179, 6.339, 8.341], [8.138, 1.759, 12.412], [1.462, 3.821, 9.139], [10.012, 9.691, 11.135], [2.012, 0.276, 8.571], [4.918, 3.121, 5.338], [3.296, 5.211, 10.619], [10.025, 1.533, 5.494], [1.932, 0.592, 10.126], [7.213, 7.958, 13.862], [5.224, 4.498, 9.057], [3.613, 2.255, 5.848], [4.778, 7.028, 9.236], [3.246, 7.229, 13.976], [2.067, 9.609, 23.076], [9.073, 7.937, 24.206], [0.334, 5.501, 22.598], [9.769, 2.968, 16.036], [9.113, 2.598, 21.977], [4.335, 8.732, 13.487], [9.083, 4.511, 23.103], [9.484, 2.862, 18.01], [5.415, 7.43, 20.155], [7.324, 6.692, 24.334], [7.414, 3.674, 21.441], [1.747, 1.978, 15.296], [5.572, 1.545, 23.78], [0.28, 6.564, 20.626], [7.343, 6.188, 20.669], [0.806, 3.9, 18.092], [9.104, 4.613, 19.106], [3.899, 8.731, 20.924], [3.814, 0.21, 23.613], [7.316, 0.209, 23.624], [5.571, 7.946, 24.199], [0.128, 1.073, 17.914], [5.571, 3.18, 19.843], [2.176, 1.641, 20.085], [1.747, 9.426, 19.678], [3.826, 9.132, 24.916], [9.104, 1.812, 19.926], [9.074, 1.541, 23.796], [0.474, 0.511, 19.754], [1.197, 3.998, 15.959], [3.756, 10.439, 19.786], [3.834, 5.504, 22.596], [3.754, 3.574, 21.618], [2.073, 1.545, 23.778], [7.092, 8.702, 20.129], [2.062, 7.038, 22.399], [7.026, 4.464, 19.344], [3.966, 1.01, 21.728], [0.426, 5.974, 16.466], [9.468, 9.633, 20.208], [2.054, 2.554, 22.001], [5.584, 4.518, 23.093], [5.827, 5.928, 18.636], [0.313, 0.207, 23.623], [5.564, 7.037, 22.394], [3.824, 6.69, 24.337], [8.308, 8.634, 14.81], [0.319, 9.127, 24.924], [3.788, 6.129, 20.643], [7.619, 0.186, 19.782], [7.313, 9.13, 24.924], [4.699, 8.462, 18.575], [2.083, 4.515, 23.094], [0.324, 6.686, 24.343], [7.333, 1.109, 21.748], [7.339, 5.502, 22.596], [0.355, 3.627, 21.512], [4.023, 10.061, 14.92], [1.07, 4.744, 14.147], [5.573, 9.61, 23.064], [2.493, 0.312, 16.022], [7.459, 3.202, 17.81], [0.119, 5.868, 18.411], [8.901, 7.713, 20.432], [5.554, 2.628, 21.877], [2.07, 7.941, 24.204], [3.387, 0.527, 17.794], [9.162, 7.287, 18.521], [0.29, 1.095, 21.81], [9.077, 7.034, 22.398], [9.067, 9.605, 23.078], [2.229, 7.586, 20.417], [1.233, 9.382, 15.773], [3.121, 4.474, 16.26], [9.525, 0.235, 15.716], [3.374, 7.177, 16.643], [3.331, 4.087, 18.918], [5.731, 1.55, 17.159], [3.567, 4.579, 13.461], [5.643, 0.529, 19.552], [7.081, 8.035, 17.175], [2.017, 6.56, 18.714], [0.651, 10.389, 12.158], [3.309, 1.239, 12.158], [5.873, 7.592, 14.73], [10.364, 2.716, 13.096], [0.433, 7.216, 14.143], [7.751, 0.116, 17.788]]}, "structure_after_r2SCAN": {"cell_angstrom": [10.5, 10.5, 30.0], "elements": "Si O Si O O O O Si Si Si O Si Si O O O O O Si O O O Si Si O O Si O O Si Si O Si O O O O O Si O O Si O O O O O Si Si O O O O Si Si O O O O O O Si Si O O O O Si O Si O O O Hf Hf O Hf Hf O Hf Hf O O O O O O O O O Hf Hf Hf O O O O O O O Hf Hf Hf Hf O O O O Hf O O O Hf O O Hf O O O O O Hf O O O O O Hf O O O O Hf O Hf Hf Hf Hf O O O O O Hf O O Ba Ba Ba Ba Ba O Ba O O O O Ba Ba O", "tags": "1111100100001101100111010101011000010011100001010010110000011100101110112221112112112111112221111212111212121111121222121121221211121111121112211111111111111111", "positions_angstrom": [[6.364, 6.995, 9.61], [6.415, 8.725, 12.61], [1.832, 4.428, 10.593], [3.026, 9.153, 11.9], [7.339, 0.327, 9.937], [4.228, 0.771, 6.022], [3.615, 0.023, 8.377], [10.328, 6.642, 10.152], [8.544, 1.323, 6.138], [1.654, 8.799, 6.643], [7.317, 7.693, 6.12], [6.32, 3.353, 6.174], [7.779, 5.756, 11.756], [7.096, 3.038, 10.188], [10.498, 6.438, 8.564], [6.404, 6.05, 10.971], [8.9, 6.081, 10.652], [3.289, 8.769, 6.473], [4.272, 9.977, 6.992], [6.781, 8.445, 10.097], [8.559, 9.527, 11.79], [8.02, 6.662, 13.077], [1.027, 1.058, 5.854], [5.808, 3.005, 9.197], [3.034, 5.487, 8.039], [4.7, 2.052, 9.929], [7.544, 6.204, 6.762], [0.037, 8.146, 10.736], [8.376, 9.32, 8.003], [4.764, 1.459, 11.449], [7.183, 2.81, 11.818], [3.107, 3.1, 7.148], [0.102, 6.146, 6.984], [7.594, 2.522, 5.59], [7.888, 10.376, 5.722], [5.574, 2.632, 12.3], [9.104, 5.886, 6.455], [1.35, 9.315, 8.184], [2.272, 0.024, 11.589], [9.904, 0.059, 9.784], [0.867, 5.704, 10.942], [2.081, 4.222, 7.684], [1.308, 1.248, 7.459], [0.946, 4.78, 6.676], [2.177, 1.953, 5.076], [1.837, 3.36, 11.723], [8.712, 1.345, 7.783], [6.967, 9.7, 11.166], [7.343, 9.203, 6.723], [6.665, 4.953, 6.182], [7.788, 4.254, 12.346], [1.139, 9.95, 5.595], [5.572, 0.074, 11.562], [4.08, 5.575, 9.24], [8.544, 0.18, 8.907], [5.803, 9.532, 7.114], [6.145, 2.661, 7.653], [0.892, 7.412, 6.334], [7.179, 6.339, 8.341], [8.089, 1.7, 12.438], [1.462, 3.807, 9.127], [10.016, 9.65, 11.117], [2.012, 0.276, 8.571], [4.918, 3.121, 5.338], [3.306, 5.187, 10.61], [10.025, 1.533, 5.494], [1.924, 0.6, 10.119], [7.207, 7.9, 13.802], [5.232, 4.491, 9.053], [3.613, 2.255, 5.848], [4.778, 7.021, 9.24], [3.222, 7.154, 13.875], [2.107, 9.467, 22.961], [9.113, 7.796, 24.091], [0.374, 5.359, 22.483], [9.807, 2.866, 15.931], [9.149, 2.454, 21.867], [4.326, 8.641, 13.401], [9.123, 4.37, 22.988], [9.526, 2.736, 17.908], [5.456, 7.275, 20.037], [7.364, 6.551, 24.219], [7.453, 3.527, 21.336], [1.77, 1.876, 15.184], [5.612, 1.403, 23.666], [0.321, 6.42, 20.508], [7.377, 6.044, 20.554], [0.842, 3.78, 17.992], [9.124, 4.483, 18.985], [3.954, 8.592, 20.794], [3.854, 0.068, 23.498], [7.356, 0.067, 23.51], [5.611, 7.804, 24.085], [0.192, 0.951, 17.807], [5.606, 3.017, 19.743], [2.216, 1.504, 19.979], [1.798, 9.289, 19.558], [3.866, 8.99, 24.801], [9.147, 1.674, 19.809], [9.114, 1.4, 23.681], [0.516, 0.364, 19.648], [1.218, 3.902, 15.867], [3.8, 10.319, 19.674], [3.874, 5.362, 22.481], [3.792, 3.424, 21.527], [2.113, 1.404, 23.663], [7.131, 8.558, 19.997], [2.102, 6.897, 22.284], [7.056, 4.301, 19.235], [4.019, 0.856, 21.609], [0.474, 5.873, 16.381], [9.508, 9.49, 20.108], [2.088, 2.416, 21.894], [5.624, 4.376, 22.978], [5.864, 5.759, 18.521], [0.353, 0.066, 23.508], [5.604, 6.896, 22.279], [3.864, 6.549, 24.222], [8.292, 8.569, 14.762], [0.359, 8.986, 24.81], [3.829, 5.978, 20.531], [7.654, 0.04, 19.668], [7.353, 8.988, 24.81], [4.742, 8.295, 18.455], [2.123, 4.374, 22.98], [0.364, 6.545, 24.228], [7.371, 0.956, 21.628], [7.379, 5.36, 22.481], [0.389, 3.489, 21.4], [4.02, 9.954, 14.837], [1.083, 4.648, 14.058], [5.613, 9.468, 22.949], [2.506, 0.226, 15.944], [7.489, 3.042, 17.701], [0.166, 5.741, 18.331], [8.934, 7.576, 20.321], [5.592, 2.486, 21.774], [2.11, 7.799, 24.09], [3.44, 0.448, 17.684], [9.212, 7.16, 18.414], [0.328, 0.951, 21.698], [9.117, 6.892, 22.283], [9.107, 9.463, 22.964], [2.282, 7.449, 20.309], [1.265, 9.279, 15.706], [3.147, 4.364, 16.136], [9.56, 0.132, 15.624], [3.373, 7.078, 16.543], [3.38, 3.91, 18.791], [5.814, 1.345, 16.973], [3.582, 4.508, 13.423], [5.687, 0.369, 19.39], [7.101, 7.866, 17.096], [2.072, 6.415, 18.616], [0.67, 10.33, 12.131], [3.311, 1.184, 12.149], [5.858, 7.495, 14.626], [10.38, 2.617, 13.041], [0.438, 7.123, 14.084], [7.828, -0.039, 17.68]]}, "run_times": ["melt and quench of 2 cells with the learned potential PET-MAD, 64 runs (160 atoms): 2,282 to 7,462 s each on 4 vCPUs (AMD EPYC, Intel Xeon).", "r²SCAN relaxation, 126 runs (160 atoms): 100 to 864 s each on 16 vCPUs (AMD EPYC, Intel Xeon).", "HSE06 single point, 4 runs (160 atoms): 441 to 710 s each on 16 vCPUs (AMD EPYC, Intel Xeon)."]}